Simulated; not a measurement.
{"formula": "NbMnIr2", "space_group": "P4/mmm", "property": "relaxed structure and formation energy", "method": {"name": "r²SCAN", "program": "dft", "known_error": "On magnetic metals in our tests, it missed measured formation enthalpies by 0.08 eV per atom and volumes by 2% on average. Its competing phases and elements may have used any of our builds. Put on one zero, their energies agreed within 0.13 meV per atom in nine of ten, but about one magnetic run in fifty ended in another state."}, "notes": ["A learned potential took the relaxation's first steps, and DFT finished it. No distortion of lower symmetry was looked for, except any that an order of spins or orbitals brings, so the crystal may be unstable against one.", "The values with spin–orbit coupling rest on a further run, with no atom moved and the spins started along c. All the others leave it out.", "The hull is built from a list of measured and predicted phases of these elements, in the same method. Most of those were relaxed by a learned potential and then loosely by DFT, which in a few left the potential's cell as it was.", "In our tests the cohesive energies of 22 transition metals missed by 0.4 eV per atom on average, and a compound carries its elements' errors in proportion.", "The states at the Fermi level are averaged over about 0.1 eV.", "The formation energy is relative to bcc Nb, antiferromagnetic δ-Mn (lower in r²SCAN than its usual form) and fcc Ir.", "Our list of phases has no other structure of this formula, so none was compared.", "r²SCAN can give a metal moments that are too large, or that the real one lacks, and can choose the wrong order."], "structure": {"cell": {"a": 4.015, "c": 3.671}, "sites": [["Nb", "1a", 0, 0, 0], ["Mn", "1c", 0.5, 0.5, 0], ["Ir", "2e", 0, 0.5, 0.5]], "relaxed_in": "r²SCAN", "before_relaxation": {"source": "a calculated one from the Alexandria database", "space_group": "P4/mmm", "cell": {"a": 3.92, "c": 3.826}, "sites": [["Nb", "1a", 0, 0, 0], ["Mn", "1c", 0.5, 0.5, 0], ["Ir", "2e", 0, 0.5, 0.5]]}}, "values": {"formation_energy_eV_per_atom": -0.531, "energy_above_hull_meV_per_atom": 15, "cohesive_energy_eV_per_atom": 6.51, "band_gap_eV": 0.0, "states_at_fermi_level_per_eV_per_atom": 0.69, "unenhanced_sommerfeld_coefficient_mJ_per_K2_per_mol_of_atoms": 1.62, "density_g_per_cm3": 14.93, "volume_Å3_per_atom": 14.8, "magnetic_order": "antiferromagnetic", "kind_of_order_is_decided_in_this_method": true, "net_moment_μB_per_formula_unit": 0.0, "formation_energy_with_spin_orbit_eV_per_atom": -0.527, "band_gap_with_spin_orbit_eV": 0.0, "states_at_fermi_level_with_spin_orbit_per_eV_per_atom": 0.71, "dimensions_of_bonding": 3, "is_polar": false, "nearest_neighbours_Å": {"Mn–Ir": 2.72, "Nb–Ir": 2.72}, "neighbours": {"Nb": "8 Ir at 2.72 Å and 4 Mn at 2.84 Å [cuboctahedron]", "Mn": "8 Ir at 2.72 Å and 4 Nb at 2.84 Å [cuboctahedron]", "Ir": "4 Nb at 2.72 Å, 4 Mn at 2.72 Å and 4 Ir at 2.84 Å [cuboctahedron]"}, "shortest_distances_of_other_pairs_Å": {"Nb–Nb": 3.67, "Mn–Mn": 3.67}, "lowest_mixture_of_other_formulas": [{"formula": "Mn3Ir", "space_group": "Pm-3m", "share_of_atoms": 0.333, "formation_energy_eV_per_atom": -0.363, "structure_is_by_analogy": true}, {"formula": "NbIr3", "space_group": "P6_3/mmc", "share_of_atoms": 0.333, "formation_energy_eV_per_atom": -0.687, "structure_is_by_analogy": true}, {"formula": "NbIr", "space_group": "Cmcm", "share_of_atoms": 0.333, "formation_energy_eV_per_atom": -0.59}], "energy_above_that_mixture_meV_per_atom": 15}, "notes_on_the_results": {"notes": ["The NbIr₃ in the mixture lies 9 meV per atom below a measured form, which is in space group Pm-3m (COD 1538111)."]}, "run_times": {"relaxation_and_ground_state": ["The learned potential PET-OMat, first guess at the structure, which DFT may not use (4 atoms): 15 s on 4 vCPUs (AMD EPYC).", "r²SCAN single point (4 atoms, 150 k-points, spin-polarised): 9 s on 4 vCPUs (AMD EPYC).", "r²SCAN relaxation (4 atoms, 640 k-points, spin-polarised, 6 steps): 16 s on 4 vCPUs (AMD EPYC).", "r²SCAN relaxation, 2 runs (spin-polarised, 5 steps): 11 s (8 atoms, 320 k-points) and 15 s (4 atoms, 3,528 k-points) on 16 vCPUs (AMD EPYC).", "r²SCAN single point, 9 runs (spin-polarised): from 9 s (4 atoms, 686 k-points, light settings) to 28 s (8 atoms, 720 k-points) on 4 vCPUs (AMD EPYC), summing to 2.4 min.", "r²SCAN single point with band energies (8 atoms, 720 k-points, bands at 188 k-points, spin-polarised): 16 s on 16 vCPUs (AMD EPYC).", "r²SCAN single point with density of states (8 atoms, 200 k-points, 1,600-point k-mesh for the density of states, spin-polarised): 10 s on 16 vCPUs (AMD EPYC).", "r²SCAN+SOC single point with density of states (8 atoms, 200 k-points, 1,600-point k-mesh for the density of states): 27 s on 16 vCPUs (AMD EPYC).", "Together these used 33 vCPU-minutes."]}}